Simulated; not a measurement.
{"formula": "YTe2", "space_group": "P4/nmm", "property": "Seebeck coefficient against doping and temperature", "of": {"carriers": "electrons"}, "method": {"name": "Boltzmann equation at a constant relaxation time, on r²SCAN's bands with spin–orbit coupling and without rVV10", "program": "The DFT code and BoltzTraP2 26.3.1", "known_error": "In our tests on six undoped semimetals at 300 K, it had the wrong sign in four, and missed the measured coefficients by 9 to 177 μV/K. In later tests with the DFT code on ScAs and WSi₂, whose bands overlap by over 1 eV, it had the right signs, and missed their small coefficients by up to 7 μV/K. Our only test on a doped crystal whose bands overlap by over 0.1 eV in r²SCAN was Cu₃SbSe₄, which is really a semiconductor, and there it missed measured coefficients by up to 340 μV/K. Our checks add no k-points between the lines that a note describes, so a value can occasionally be off by several times what they show, above all where many bands cross near an edge, as in a supercell."}, "notes": ["Each mass is that of one parabolic band with as many electrons and the same conductivity or Seebeck coefficient. Those are of the electrons alone, and count the undoped crystal's own among them. The Seebeck mass is null where no such band was found.", "While one sign of carrier conducts, the coefficient depends on how the relaxation time changes with energy, and not on its length. The second set of values has scattering in proportion to the density of states, which in doped crystals missed measurements by more, nearly always falling short, and sometimes had the wrong sign. Among undoped semimetals it had the measured sign in CoSi, NbP, NbAs, TaAs and ScAs, but on r²SCAN's bands not in Fe₂VAl.", "Doping only moves the Fermi level in the static crystal's bands, which is crude at 10²¹ per cm³. Phonon drag and polarons are left out, and whether the crystal can be so doped or so heated isn't calculated.", "The remaining notes are on the crystal's structure and ground state.", "A real form can lie above another if it is made at high pressure or temperature. DFT can also misrank two forms, as r²SCAN puts rutile above anatase, and hcp Co above bcc."], "caution": "Some of these results are doubtful; see the notes after them.", "structure": {"origin_choice": 2, "cell": {"a": 4.429, "c": 8.847}, "sites": [["Y", "2c", 0.25, 0.25, 0.271], ["Te", "2a", 0.75, 0.25, 0], ["Te", "2c", 0.25, 0.25, 0.6286]], "relaxed_in": "r²SCAN+rVV10", "starting_structure": "a calculated one from the Materials Project"}, "values": {"net_doping_per_cm3": [1e+18, 1e+19, 1e+20, 1e+21], "seebeck_coefficient_microvolt_per_K": {"300 K": [1, 1, 1, 1], "600 K": [2, 2, 2, 2], "900 K": [2, 2, 2, 2]}, "seebeck_coefficient_with_scattering_by_density_of_states_microvolt_per_K": {"300 K": [6, 6, 7, 4], "600 K": [10, 10, 11, 13], "900 K": [13, 13, 14, 18]}, "seebeck_coefficient_by_axis_microvolt_per_K": {"a": {"300 K": [1, 1, 1, 2], "600 K": [2, 2, 2, 2], "900 K": [2, 2, 2, 3]}, "c": {"300 K": [null, null, null, null], "600 K": [null, null, null, null], "900 K": [null, null, null, null]}}, "conductivity_over_relaxation_time_1e18_per_ohm_m_s": {"300 K": [460, 460, 460, 450], "600 K": [460, 460, 460, 450], "900 K": [460, 460, 460, 450]}, "conductivity_over_relaxation_time_by_axis_1e18_per_ohm_m_s": {"a": {"300 K": [690, 690, 690, 670], "600 K": [690, 690, 690, 670], "900 K": [690, 690, 690, 670]}, "c": {"300 K": [null, null, null, null], "600 K": [null, null, null, null], "900 K": [null, null, null, null]}}, "undoped_seebeck_coefficient_microvolt_per_K": {"300 K": 1, "600 K": 2, "900 K": 2}, "undoped_seebeck_coefficient_with_scattering_by_density_of_states_microvolt_per_K": {"300 K": 6, "600 K": 10, "900 K": 13}, "undoped_seebeck_coefficient_by_axis_microvolt_per_K": {"a": {"300 K": 1, "600 K": 2, "900 K": 2}, "c": {"300 K": null, "600 K": null, "900 K": null}}, "undoped_conductivity_over_relaxation_time_1e18_per_ohm_m_s": {"300 K": 460, "600 K": 460, "900 K": 460}, "undoped_conductivity_over_relaxation_time_by_axis_1e18_per_ohm_m_s": {"a": {"300 K": 690, "600 K": 690, "900 K": 690}, "c": {"300 K": null, "600 K": null, "900 K": null}}, "undoped_carriers_of_each_sign_per_cm3": {"300 K": 2.9e+21, "600 K": 2.9e+21, "900 K": 2.9e+21}, "fermi_level_above_the_conduction_band_bottom_eV": {"300 K": [2.08, 2.08, 2.1, 2.25], "600 K": [2.08, 2.08, 2.1, 2.25], "900 K": [2.08, 2.08, 2.09, 2.25]}, "conductivity_mass_in_electron_masses": {"300 K": [0.34, 0.34, 0.34, 0.37], "600 K": [0.34, 0.34, 0.34, 0.37], "900 K": [0.34, 0.34, 0.34, 0.37]}, "seebeck_mass_in_electron_masses": {"300 K": [null, null, null, null], "600 K": [0.27, 0.27, 0.27, 0.27], "900 K": [0.28, 0.28, 0.27, 0.26]}, "overlap_of_these_bands_eV": 4.25}, "ground_state": {"method": "r²SCAN+rVV10", "program": "dft", "energy_above_hull_meV_per_atom": 40, "magnetic_order": "none"}, "notes_on_the_results": {"notes": ["The undoped crystal's own electrons and holes change the coefficient by 10 μV/K or more up to 10²¹ per cm³ at 300 K, up to 10²¹ at 600 K and up to 10²¹ at 900 K, and the second set's often at heavier doping and lower temperature too. Those values, of which some even have their sign reversed, hang on the overlap, and on giving electrons and holes the same relaxation time. r²SCAN can close a real gap.", "The bands have an overlap of 4.25 eV, against an overlap of 4.36 eV without spin–orbit coupling. A narrow gap or an overlap can change much with the method, and these results with it.", "Within 0.3 eV of their bottom, the conduction bands have minima at X (2 valleys). Valleys with a barrier of under 15 meV between them count as one. Where two bands cross, the interpolation can make the crossing look like a valley.", "The sums count the calculated bands' states within 1.2 eV of the band edges, with BoltzTraP2's limit on the Fermi function's argument (fd._FD_XMAX) set to 60. For the second set, our script finds the mean squared velocity at each energy in bins of 0.005 meV, on up to eight randomly shifted k-meshes. Some of the higher conduction bands in that range were left out, which can make the values at 900 K slightly off.", "BoltzTraP2 interpolated the bands from 1,405 k-points that symmetry leaves distinct, and misses further points in and around the overlap by about 9 meV. The crystal's lattice planes lie up to 8.8 Å apart, so each k-point near a band edge was put on a line of 12 across the zone, at right angles to those planes. As a check, the sums were repeated with lines of half as many, and with a Fourier series that is smoother from one line to the next, and on a coarser mesh of the interpolated bands, each time with other random shifts. That changes the given tables of Seebeck coefficients and conductivities by 5% or less, with a coefficient's size taken as at least 86 μV/K and at most 500. Any that it changes by over 5%, or doesn't give, is null, as is an axis's coefficient wherever its conductivity is. So is any mass or power factor that rests on one, or itself changes by over 10%, or whose best doping isn't settled.", "If the real crystal has a gap, even HSE06 may leave it too narrow or closed, since the structure was relaxed without one, which can move the bonds that set it.", "The undoped values hang on the overlap, and the coefficient above all on the assumption that electrons and holes have the same relaxation time.", "The values without an axis are for grains of all orientations side by side. It can conduct under 5% as well along c as it does at best, so the coefficient there is of little use, and a few carriers of the other sign can set it.", "No doping that was calculated gives the coefficient the carriers' own sign, so they have no power factor.", "The remaining notes are on the crystal's structure and ground state.", "Another structure of this formula, one from Alexandria in space group Immm, lies 19 meV per atom below the crystal."]}, "run_times": {"this_property": ["r²SCAN single point, 2 runs (6 atoms): 5 s (75 k-points) and 11 s (512 k-points) on 4 vCPUs (AMD EPYC).", "r²SCAN single point with band energies (6 atoms, 294 k-points, bands at 144 k-points): 14 s on 4 vCPUs (AMD EPYC).", "r²SCAN+SOC single point with band energies, 4 runs (6 atoms, 294 k-points): from 11 s (bands at 32 k-points) to 31 s (bands at 257 k-points) on 16 vCPUs (AMD EPYC), summing to 90 s.", "r²SCAN+SOC single point with band energies, 3 runs (6 atoms, 294 k-points, bands at 242 k-points): 3.1 to 5.2 min each on 4 vCPUs (Intel Xeon), summing to 13 min.", "BoltzTraP2, band interpolation and Boltzmann transport, 4 runs (6 atoms, 17 bands): from 57 s to 2.3 min (both of those: 1,405 irreducible k-points) on 4 vCPUs (AMD EPYC), summing to 6.0 min.", "BoltzTraP2, band interpolation and search for valleys (6 atoms, 17 bands, 685 irreducible k-points): 14 s on 4 vCPUs (AMD EPYC).", "Together these used 1.7 vCPU-hours."]}}